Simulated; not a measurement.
{"formula": "C10H15Br2Cl3O", "space_group": "P2_1", "property": "electric field gradients and quadrupole couplings", "method": {"name": "r²SCAN+rVV10", "program": "dft", "known_error": "In our tests on 74 crystals, 83 quadrupole couplings of various elements lay typically 10% from the measured ones, and within 25% four times in five, though small ones can be far off."}, "notes": ["The gradients are for atoms at rest. Vzz is the tensor's principal value of largest size. A coupling is the size of eQVzz/h, for the isotope's tabulated quadrupole moment Q (Stone, IAEA, INDC(NDS)-0833, 2021). A site's number counts its element's sites in the structure's order.", "Our tests had no ²H. Where water or a CH₃, NH₃ or NH₄ group turns, a measured coupling is an average, and can be far smaller.", "The remaining notes are on the crystal's structure and ground state.", "In a crystal of molecules, the gap in r²SCAN+rVV10 was typically 35 to 45% narrower than by G₀W₀ in our tests."], "caution": "Some of these results are doubtful; see the notes after them.", "values": {"sites": {"C1": {"Vzz_1e21_V_per_m2": 4.96, "asymmetry": 0.23}, "C2": {"Vzz_1e21_V_per_m2": 2.79, "asymmetry": 0.46}, "C3": {"Vzz_1e21_V_per_m2": 4.36, "asymmetry": 0.22}, "C4": {"Vzz_1e21_V_per_m2": 1.24, "asymmetry": 0.16}, "C5": {"Vzz_1e21_V_per_m2": 4.85, "asymmetry": 0.37}, "C6": {"Vzz_1e21_V_per_m2": -1.16, "asymmetry": 0.83}, "C7": {"Vzz_1e21_V_per_m2": -3.47, "asymmetry": 0.91}, "C8": {"Vzz_1e21_V_per_m2": 4.77, "asymmetry": 0.25}, "C9": {"Vzz_1e21_V_per_m2": 0.96, "asymmetry": 0.23}, "C10": {"Vzz_1e21_V_per_m2": 2.15, "asymmetry": 0.56}, "H1": {"Vzz_1e21_V_per_m2": 2.75, "asymmetry": 0.05, "isotope": "2H", "quadrupole_coupling_size_MHz": 0.19, "highest_NQR_line_MHz": 0.145}, "H2": {"Vzz_1e21_V_per_m2": 4.05, "asymmetry": 0.14, "isotope": "2H", "quadrupole_coupling_size_MHz": 0.28, "highest_NQR_line_MHz": 0.219}, "H3": {"Vzz_1e21_V_per_m2": 2.75, "asymmetry": 0.04, "isotope": "2H", "quadrupole_coupling_size_MHz": 0.19, "highest_NQR_line_MHz": 0.144}, "H4": {"Vzz_1e21_V_per_m2": 2.81, "asymmetry": 0.04, "isotope": "2H", "quadrupole_coupling_size_MHz": 0.194, "highest_NQR_line_MHz": 0.148}, "H5": {"Vzz_1e21_V_per_m2": 2.5, "asymmetry": 0.04, "isotope": "2H", "quadrupole_coupling_size_MHz": 0.173, "highest_NQR_line_MHz": 0.132}, "H6": {"Vzz_1e21_V_per_m2": 2.68, "asymmetry": 0.04, "isotope": "2H", "quadrupole_coupling_size_MHz": 0.185, "highest_NQR_line_MHz": 0.141}, "H7": {"Vzz_1e21_V_per_m2": 2.76, "asymmetry": 0.03, "isotope": "2H", "quadrupole_coupling_size_MHz": 0.19, "highest_NQR_line_MHz": 0.144}, "H8": {"Vzz_1e21_V_per_m2": 2.66, "asymmetry": 0.05, "isotope": "2H", "quadrupole_coupling_size_MHz": 0.184, "highest_NQR_line_MHz": 0.14}, "H9": {"Vzz_1e21_V_per_m2": 2.73, "asymmetry": 0.03, "isotope": "2H", "quadrupole_coupling_size_MHz": 0.189, "highest_NQR_line_MHz": 0.143}, "H10": {"Vzz_1e21_V_per_m2": 2.77, "asymmetry": 0.03, "isotope": "2H", "quadrupole_coupling_size_MHz": 0.192, "highest_NQR_line_MHz": 0.145}, "H11": {"Vzz_1e21_V_per_m2": 2.83, "asymmetry": 0.11, "isotope": "2H", "quadrupole_coupling_size_MHz": 0.196, "highest_NQR_line_MHz": 0.152}, "H12": {"Vzz_1e21_V_per_m2": 2.76, "asymmetry": 0.04, "isotope": "2H", "quadrupole_coupling_size_MHz": 0.191, "highest_NQR_line_MHz": 0.145}, "H13": {"Vzz_1e21_V_per_m2": 2.69, "asymmetry": 0.04, "isotope": "2H", "quadrupole_coupling_size_MHz": 0.186, "highest_NQR_line_MHz": 0.141}, "H14": {"Vzz_1e21_V_per_m2": 2.66, "asymmetry": 0.02, "isotope": "2H", "quadrupole_coupling_size_MHz": 0.184, "highest_NQR_line_MHz": 0.139}, "H15": {"Vzz_1e21_V_per_m2": 2.79, "asymmetry": 0.04, "isotope": "2H", "quadrupole_coupling_size_MHz": 0.193, "highest_NQR_line_MHz": 0.147}, "O": {"Vzz_1e21_V_per_m2": -17.4, "asymmetry": 0.93, "isotope": "17O", "quadrupole_coupling_size_MHz": 10.8, "highest_NQR_line_MHz": 2.89}, "Br1": {"Vzz_1e21_V_per_m2": 71.6, "asymmetry": 0.04, "isotope": "79Br", "quadrupole_coupling_size_MHz": 535, "highest_NQR_line_MHz": 267}, "Br2": {"Vzz_1e21_V_per_m2": 70.3, "asymmetry": 0.05, "isotope": "79Br", "quadrupole_coupling_size_MHz": 525, "highest_NQR_line_MHz": 262}, "Cl1": {"Vzz_1e21_V_per_m2": 33.8, "asymmetry": 0.03, "Vzz_axis": "towards a neighbouring C", "isotope": "35Cl", "quadrupole_coupling_size_MHz": 66.8, "highest_NQR_line_MHz": 33.4}, "Cl2": {"Vzz_1e21_V_per_m2": 33.6, "asymmetry": 0.14, "Vzz_axis": "towards a neighbouring C", "isotope": "35Cl", "quadrupole_coupling_size_MHz": 66.4, "highest_NQR_line_MHz": 33.3}, "Cl3": {"Vzz_1e21_V_per_m2": 34.1, "asymmetry": 0.05, "Vzz_axis": "towards a neighbouring C", "isotope": "35Cl", "quadrupole_coupling_size_MHz": 67.5, "highest_NQR_line_MHz": 33.7}}}, "structure": {"cell": {"a": 11.127, "b": 6.122, "c": 11.63, "beta": 115.85}, "sites": [["C", "2a", 0.0165, 0, 0.3201], ["C", "2a", 0.1138, 0.5291, 0.7987], ["C", "2a", 0.1651, 0.3133, 0.8718], ["C", "2a", 0.2139, 0.1547, 0.8017], ["C", "2a", 0.2672, 0.3554, 0.01], ["C", "2a", 0.3271, 0.1536, 0.0908], ["C", "2a", 0.3878, 0.5499, 0.6063], ["C", "2a", 0.4033, 0.21, 0.2316], ["C", "2a", 0.4159, 0.8123, 0.3058], ["C", "2a", 0.4834, 0.0269, 0.3136], ["H", "2a", 0.0147, 0.8684, 0.3819], ["H", "2a", 0.0468, 0.8032, 0.8377], ["H", "2a", 0.1007, 0.9832, 0.2971], ["H", "2a", 0.1384, 0.1232, 0.705], ["H", "2a", 0.1915, 0.5816, 0.77], ["H", "2a", 0.2221, 0.4621, 0.0552], ["H", "2a", 0.2425, -0.0012, 0.8517], ["H", "2a", 0.2475, 0.0373, 0.0769], ["H", "2a", 0.3017, 0.2246, 0.796], ["H", "2a", 0.3284, 0.833, 0.3244], ["H", "2a", 0.3282, 0.4191, 0.5458], ["H", "2a", 0.3813, 0.7411, 0.2105], ["H", "2a", 0.3964, 0.0732, 0.0606], ["H", "2a", 0.466, 0.3529, 0.2443], ["H", "2a", 0.483, 0.6964, 0.3754], ["O", "2a", 0.1012, 0.6801, 0.8838], ["Br", "2a", 0.01, 0.1807, 0.8932], ["Br", "2a", 0.0566, 0.2662, 0.4257], ["Cl", "2a", 0.283, 0.2983, 0.2917], ["Cl", "2a", 0.297, 0.7896, 0.5848], ["Cl", "2a", 0.4035, 0.5199, 0.007]], "relaxed_in": "r²SCAN+rVV10", "starting_structure": "a measured one from the Crystallography Open Database"}, "ground_state": {"method": "r²SCAN+rVV10", "program": "dft", "energy_above_hull_meV_per_atom": 138, "magnetic_order": "none"}, "notes_on_the_results": {"notes": ["By Löwdin's projections, Cl1's p orbital along the axis of Vzz holds 1.31 electrons, and the two across it 1.96 each on average; Cl2's p orbital along the axis of Vzz holds 1.29 electrons, and the two across it 1.93 each on average; Cl3's p orbital along the axis of Vzz holds 1.31 electrons, and the two across it 1.96 each on average. These counts move charge from anions to cations, so they compare only between sites with like neighbours, and to about 0.03 electron. In our tests such counts followed large changes of a gradient, but not always those of about 10%.", "Where the asymmetry is near 1, Vzz's sign and axis say little."]}, "run_times": {"this_property": ["r²SCAN+rVV10 single point with electric field gradients (62 atoms, 54 k-points): 20 s on 16 vCPUs (AMD EPYC).", "r²SCAN+rVV10 single point (62 atoms, 54 k-points): 91 s on 16 vCPUs (Intel Xeon).", "Together these used 30 vCPU-minutes."]}}